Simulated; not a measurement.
{"formula": "PbYCuSe2S", "space_group": "Cmcm", "property": "effective masses", "method": {"name": "r²SCAN without spin–orbit coupling or phonons, as the bare bands' conductivity masses, averaged over each edge's carriers at 300 K", "program": "The DFT code and BoltzTraP2 26.3.1", "known_error": "Without spin–orbit coupling, masses in compounds of Tl, Pb, Bi, Po or At can be far off, and in our tests on two lead chalcogenides were about four times the measured ones or more."}, "notes": ["A carrier's mass is the harmonic mean over directions.", "The distance to the next band is the least at one k-point, among the states within 0.1 eV of the edge.", "Spin–orbit coupling on its heavy atoms can change the masses markedly.", "Coordinates of k are in the reciprocal axes of the conventional cell.", "The remaining notes are on the crystal's structure and ground state.", "r²SCAN puts Cu's and Ag's filled d levels too high, so such a compound's gap is typically 0.6 to 1.1 eV too narrow, and can close.", "With spin–orbit coupling a gap in r²SCAN is usually too narrow, so it needn't be nearer the real one than the gap without."], "values": {"electron_mass_mₑ": 0.7, "electron_masses_by_direction_mₑ": {"along a": 0.41, "along b": 0.68, "along c": 2.9}, "electron_density_of_states_mass_mₑ": 2.5, "effective_density_of_conduction_states_at_300_K_per_cm3": 9.9e+19, "conduction_bottom_at": "zone-boundary point k = (0, 1, 0)", "distance_to_the_next_conduction_band_eV": 0.0, "hole_mass_mₑ": 1.8, "hole_masses_by_direction_mₑ": {"along a": 1.2, "along b": 1.7, "along c": 4.3}, "hole_density_of_states_mass_mₑ": 4.2, "effective_density_of_valence_states_at_300_K_per_cm3": 2.1e+20, "valence_top_at": "Γ", "distance_to_the_next_valence_band_eV": 0.0}, "structure": {"cell": {"a": 4.019, "b": 13.428, "c": 10.286}, "sites": [["Pb", "4c", 0, 0.2564, 0.25], ["Y", "4a", 0, 0, 0], ["Cu", "4c", 0, 0.5255, 0.25], ["Se", "8f", 0, 0.3576, 0.5664], ["S", "4c", 0, 0.9294, 0.25]], "relaxed_in": "r²SCAN", "starting_structure": "a calculated one from the Open Quantum Materials Database"}, "ground_state": {"method": "r²SCAN", "program": "dft", "energy_above_hull_meV_per_atom": 12, "magnetic_order": "none"}, "run_times": {"this_property": ["r²SCAN single point with band energies (12 atoms, 48 k-points, bands at 48 k-points): 26 s on 4 vCPUs (Intel Xeon).", "r²SCAN single point with band energies, 5 runs (12 atoms, 48 k-points): from 7 s (bands at 252 k-points) to 27 s (bands at 265 k-points) on 16 vCPUs, summing to 98 s.", "BoltzTraP2, band interpolation and Boltzmann transport (12 atoms, 8 bands, 785 irreducible k-points): 18 s on 4 vCPUs (Intel Xeon).", "Together these used 29 vCPU-minutes."]}}